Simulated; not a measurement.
{"formula": "Sr3CoNbO7", "space_group": "Cm", "property": "refractive index and optical absorption", "method": {"name": "r²SCAN+U by independent particles, moved to HSE06's gap, without excitons, local fields, phonons or spin–orbit coupling", "program": "dft", "known_error": "We have no test on magnets, and in our tests on 54 other crystals with direct gaps over 1.2 eV, it missed the refractive index measured below the gap by 3% on average."}, "notes": ["In a magnet one shift for all transitions is crude, and those within an ion's own shell, which colour many such crystals, are missing.", "HSE06 can hold up moments and open a false gap in a compound that is really a metal, as many with one d electron or a mixed valence are.", "The onsets share the error of HSE06's gap. In our tests on 44 magnetic insulators of 3d metals, HSE06 missed the measured gap, mostly an edge of absorption, by 0.7 eV on average, and was usually too wide.", "The remaining notes are on the crystal's structure and ground state.", "In our tests on oxides, the gap in r²SCAN with a U missed measured ones by 0.5 eV on average, and was about as often too wide as too narrow.", "r²SCAN+U can choose the wrong magnetic order, or give one to a crystal that really has none."], "caution": "Some of these results are doubtful; see the notes after them.", "structure": {"cell": {"a": 21.385, "b": 3.964, "c": 3.911, "beta": 100.23}, "sites": [["Sr", "2a", 0, 0, 0], ["Sr", "2a", 0.1629, 0, 0.1705], ["Sr", "2a", 0.3724, 0, 0.3695], ["Co", "2a", 0.5757, 0, 0.5832], ["Nb", "2a", 0.7781, 0, 0.7784], ["O", "2a", 0.0841, 0, 0.5915], ["O", "2a", 0.2827, 0, 0.7807], ["O", "2a", 0.4837, 0, 0.467], ["O", "2a", 0.5863, 0, 0.0861], ["O", "2a", 0.6885, 0, 0.6875], ["O", "2a", 0.7834, 0, 0.2818], ["O", "2a", 0.876, 0, 0.8702]], "relaxed_in": "r²SCAN+U (U = 2.3 eV on Co)", "starting_structure": "a calculated one from the Materials Project"}, "values": {"refractive_index_at_long_wavelengths": 2.14, "electronic_permittivity": 4.58, "refractive_index_at_589_nm": 2.28, "refractive_index_at_589_nm_by_polarisation": {"perpendicular to the bc plane": 2.2, "along b": 2.28, "along c": 2.34}, "birefringence_at_long_wavelengths": 0.062, "birefringence_at_589_nm": 0.139, "abbe_number": null, "onset_of_direct_absorption_at_1_per_μm_eV": 2.42, "onset_above_band_gap_eV": 1.02, "onset_of_direct_absorption_at_10_per_μm_eV": 3.27, "direct_absorption_at_589_nm_per_μm": 0.012, "efficiency_of_an_ideal_solar_cell_0.5_μm_thick_by_direct_absorption_percent": 7.0}, "ground_state": {"method": "r²SCAN+U", "program": "dft", "energy_above_hull_meV_per_atom": 48, "magnetic_order": "antiferromagnetic", "kind_of_order_is_decided_in_this_method": false}, "notes_on_the_results": {"notes": ["Every transition is moved up by 0.98 eV, which makes the least direct gap 1.99 eV, as in HSE06. The band gap in HSE06 is 1.40 eV, and without phonons nothing is absorbed between the two.", "The transition across r²SCAN+U's least direct gap is forbidden or nearly so: its Kane energy 2|p|²/m is under 0.01 eV. The first transition at that point whose mean Kane energy is 1 eV or more lies 2.29 eV higher.", "Direct absorption that is under 1 per μm, but can still matter in a thick piece, begins at the least direct gap of 1.99 eV.", "Some polarisation reaches 1 per μm at 2.41 eV, and at 3.10 eV all of them do, a spread of 0.69 eV. The first polarisation lies along b and the last nearly perpendicular to the bc plane, 90° apart.", "Up to 9 eV, the mean ε₂, smoothed by 0.1 eV, has peaks of 0.80 at 2.6 eV, 2.7 at 4.7 eV, 4.7 at 6.2 eV and 3.2 at 7.3 eV.", "Light of 589 nm lies above the direct gap, so the index there is the real part of a complex one, which we haven't tested and which can change fast with the wavelength. The mean index rises by 0.1374 from 656 to 486 nm, for an Abbe number of 9.3, which doesn't count, since the crystal absorbs at or near those wavelengths.", "Sunlight (AM1.5G) offers 32.9 mA/cm² above the band gap of 1.40 eV, of which a film 500 nm thick on a mirror, with no reflection at its front, absorbs 7.1 by direct transitions. With only the radiative loss of a perfect absorber with that gap, a film's efficiency would be 7.0%. With so indirect a gap a real film also absorbs with a phonon's help, as silicon does, and could be far more efficient.", "The remaining notes are on the crystal's structure and ground state.", "Another structure of this formula, one from the Materials Project in space group Aea2, lies 16 meV per atom below the crystal."]}, "run_times": {"this_property": ["HSE06 single point with band energies (24 atoms, 24 k-points, bands at 3 k-points, spin-polarised): 90 s on 16 vCPUs (AMD EPYC).", "r²SCAN+U single point with independent-particle optics (24 atoms, 140 k-points, 223 bands, k·p interpolation between the k-points, spin-polarised): 11 min on 16 vCPUs (Intel Xeon).", "r²SCAN+U single point with independent-particle optics (24 atoms, 140 k-points, 1 k-point for the optics, 81 empty bands, spin-polarised): 7.9 min on 16 vCPUs (Intel Xeon).", "Together these used 5.4 vCPU-hours."]}}